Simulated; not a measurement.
{"formula": "FeSe2", "space_group": "Pnnm", "property": "point defect", "of": {"defect": "As on Se's site"}, "method": {"name": "HSE06 supercell at one k-point, with the atoms held where r²SCAN left them after a search in PBEsol, and corrected for its size", "program": "VASP 6.6.1, with our DFT code for the band gap and the permittivities, our DFT code for the step to the valence-band top, and pydefect 0.10.1 for the correction", "known_error": "Only two deep acceptors' levels were checked, which were 0.06 and 0.13 eV deeper than measured. Any check of this hybrid's levels against measurement, here or in the notes, used r²SCAN's step from the supercell's highest filled level to the valence-band top. None was repeated with the hybrid's own step, which is used here. That step is calculated in our DFT code, and is taken to be the same in VASP."}, "notes": ["Charges from +1 to −1 were calculated, in a supercell of 48 atoms whose images lie 9.6 Å apart. There, at one mean-value k-point, away from Γ, VASP relaxed nine defect structures with PBEsol, and then, with r²SCAN, the best at each charge that the defect held. A relaxation stops, often at its first step in the second functional, once it is predicted to gain under 4 meV more in the first or 8 meV in the second, and that gain is counted. One that runs out of steps may have up to 50 meV left. The size correction (after Kumagai and Oba) uses a static permittivity of 18 to 27 by axis.", "This method has missed carriers that trap themselves on low-spin Co in its oxides, so it may miss one on Fe here, and a level near a band edge may in truth be deeper.", "Only the nearest neighbours are listed, so longer bonds may be left out.", "HSE06 may make the gap of a non-magnetic compound of Fe far too wide, as it does pyrite's by over 1 eV, so levels may lie nearer one edge or both than is given."], "caution": "Some of these results are doubtful; see the notes after them.", "values": {"host_band_gap_eV": 1.59, "stable_charges": null, "transition_levels": [{"charges": "0/-1", "above_valence_band_eV": 0.74, "below_conduction_band_eV": 0.85}]}, "structure": {"cell": {"a": 4.783, "b": 5.759, "c": 3.583}, "sites": [["Fe", "2a", 0, 0, 0], ["Se", "4g", 0.2133, 0.3697, 0]], "relaxed_in": "r²SCAN", "starting_structure": "a measured one from the Crystallography Open Database"}, "ground_state": {"method": "r²SCAN", "program": "our DFT code", "energy_above_hull_meV_per_atom": null, "magnetic_order": "none"}, "notes_on_the_results": {"notes": ["VASP then ran HSE06 on three of the defect's structures and on the perfect cell, with the atoms held. Those are the states that were stable in r²SCAN or might become so, and the hybrid hasn't tested any other charge. The valence-band top is the perfect cell's highest level, moved by HSE06's own step from its k-point to the true top, and the gap of 1.6 eV is HSE06's by our DFT code. The step from the perfect cell's highest filled level to the valence-band top is 0.41 eV, by two HSE06 runs in our DFT code on r²SCAN's structures: the perfect supercell at its one k-point, and the crystal's own cell on a k-mesh. Having only one k-point shifts that level, usually downwards through the exact exchange, and counting the step from it cancels that error.", "The level (0/−1) lies 0.74 eV above the valence-band top and 0.85 eV below the conduction-band bottom. It isn't known whether the defect can turn positive.", "Counting from the valence-band top, the study from r²SCAN's energies, in the same gap, has (+1/0) at 0.27 eV; (0/−1) at 0.64 eV. Not all of that study's levels are settled.", "At a charge of −1, it has 3 Fe at 2.39 Å and 1 Se at 2.48 Å, where Se had 3 Fe at 2.37 Å and 1 Se at 2.53 Å. At a charge of 0, with one unpaired electron and 73% of the atoms' spin on one Fe, it has 3 Fe at 2.32 to 2.38 Å and 1 Se at 2.45 Å, where Se had 3 Fe at 2.37 Å and 1 Se at 2.53 Å.", "At a charge of +1, HSE06 leaves a force of 0.8 eV/Å, net of any in the perfect cell, on an atom of a localised state that misses being stable by 0.25 eV, so that state might gain up to some tenths of an eV by relaxing.", "With two or more holes, this defect may have a lower structure than the search found, since the atoms around it can then bond or move in more ways than were tried. So the values that this is likeliest to change aren't given, and the others are for the structures that were found.", "The remaining notes are on the crystal's structure and ground state.", "At its size, the gap in r²SCAN is typically 20 to 40% too narrow, by our tests, and can be under half the real one."]}, "run_times": {"this_property": ["Our DFT code, r²SCAN single point (6 atoms, 90 k-points): 5 s on 4 vCPUs (AMD EPYC).", "Our DFT code, HSE06 single point with band energies (6 atoms, 192 k-points, bands at 8 k-points): 1.9 min on 16 vCPUs (AMD EPYC).", "Our DFT code, r²SCAN single point with band energies (6 atoms, 250 k-points, bands at 4 k-points): 8 s on 4 vCPUs (AMD EPYC).", "Our DFT code, r²SCAN DFPT Γ-point phonons, permittivity and Born charges with their ground state (6 atoms, 240 k-points, further k-points of its own for the field's response): 24 s on 16 vCPUs (AMD EPYC).", "pydefect, finite-size charge corrections, 10 runs: 2 to 3 s each on 4 vCPUs (AMD EPYC), summing to 21 s.", "Our DFT code, HSE06 single point of the perfect supercell for the step to the valence-band top (48 atoms, 1 k-point): 33 s on 16 vCPUs (Intel Xeon).", "Our DFT code, HSE06 single point with band edges for the step to the valence-band top (6 atoms, 210 k-points): 21 s on 16 vCPUs (Intel Xeon).", "Its runs, timed or not, include those on the perfect crystal, and the semilocal search for the defect's structures."]}}